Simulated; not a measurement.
{"formula": "Sc8CSe3S3", "space_group": "R-3m", "property": "Bader charges", "method": {"name": "r²SCAN, with Bader's analysis of the density", "program": "our DFT code", "known_error": "In our tests on over 100 crystals, our DFT code's and VASP's mean charges of an element differed by 0.01 e in the median, and by about 0.3 e at most, in perchlorates, where our DFT code's match a calculation with all the electrons."}, "notes": ["Sites are numbered by element in the order of the structure's list, and are given only where an element's atoms differ by 0.05 e or more.", "A Bader charge is not an oxidation state: in a salt it's usually smaller, and in an alloy it also counts how the atoms share the space.", "Our own script averages the atoms' charges, and gives any maximum of the density on a bond between two like atoms of a non-metal or metalloid to those atoms.", "Electrons between the atoms, as in an electride, count as an atom's unless the density has a maximum there."], "values": {"mean_charges_e": {"Sc": 1.55, "C": -2.39, "Se": -1.55, "S": -1.77}, "charges_of_unlike_sites_e": {"Sc1": 1.64, "Sc2": 1.51}, "mean_basin_volumes_Å3": {"Sc": 12.7, "C": 19.0, "Se": 30.1, "S": 26.6}}, "structure": {"cell": {"a": 7.37, "c": 18.558}, "sites": [["Sc", "6c", 0, 0, 0.2596], ["Sc", "18h", 0.1503, 0.8497, 0.0695], ["C", "3a", 0, 0, 0], ["Se", "9d", 0.5, 0, 0.5], ["S", "9e", 0.5, 0, 0]], "relaxed_in": "r²SCAN", "starting_structure": "a calculated one from the Alexandria database"}, "ground_state": {"method": "r²SCAN", "program": "our DFT code", "energy_above_hull_meV_per_atom": 38, "magnetic_order": "none"}, "run_times": {"this_property": ["Our DFT code, r²SCAN single point with Bader charges (15 atoms, 7×7×7 k-mesh): 13 s on 16 vCPUs (AMD EPYC)."]}}